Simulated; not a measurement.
{"material": "amorphous SiO₂/largely crystalline HfO₂ with an oxide layer of 75% Na and 25% Ta", "family": "dipole layers between amorphous silica and largely crystalline hafnia", "design": {"dopant": "Na", "codopant": "Ta", "share": 25}, "added_cations_1e14_per_cm2": {"Na": 5.44, "Ta": 1.81}, "method": "Learned potentials made this structure. NEP89 quenched the two films, and PET-MAD relaxed them, and then, with every mass set to 25 u, melted the middle of the stack at 5000 K, held it at 3200 K for 4.5 ps, cooled it to 1400 K in 9 ps and then to 100 K, and relaxed it. r²SCAN at 500 eV (PAW, Γ point, dipole correction) then relaxed it for up to 12 steps, towards 0.12 eV/Å. Atoms tagged 0 stayed where the potentials put them, and those tagged 2 moved as one body. The undoped stacks' and crystalline oxides' values were calculated beforehand in the DFT code, with the same PAW files. A threshold shift is the vacuum step of a blank, which is the same stack with a layer of HfO₂, less this stack's.", "check_against_measurements": "This method missed its check: for six elements, differences between mean shifts were 0.32 V off, where 0.25 was allowed and predicting no change gives 0.44. That supports a large change's direction, and not its size. The other quantities are unchecked. No measured shift was compared for Na.", "limits": "There is no silicon channel, gate metal or fixed charge, and the layer was put at the interface by hand. The potentials have no explicit long-range electrostatics. PET-MAD's energies favour large dipoles more than r²SCAN's do, so it probably exaggerates differences between layers. The slab's free faces can set its gap. The melt's height is fixed by an assumed volume for each oxide, which the added thickness mostly repeats.", "note": "This is one small glass. Its step scatters from glass to glass by 0.6 to 1.2 V, depending on the layer, so only the mean of many is a prediction. A state's shares are as the DFT code divides it among the atoms, and another division would give other shares.", "zero_of_the_shifts": "The blank only adds HfO₂ to HfO₂, which should shift nothing, yet its vacuum step lies 0.26 ± 0.05 V from that of the stack with no layer, for an unknown cause. So the zero of these shifts is unsure by about that much, and those from the blank were mostly more negative than the measured ones.", "threshold_shift_of_all_cells_V": {"mean": -1.334, "standard_error": 0.088, "cells": 127, "mean_from_the_stack_with_no_layer": -1.066}, "r2SCAN": {"vacuum_step_hafnia_less_silica_eV": -0.78, "slab_gap_eV": 4.007, "highest_filled_state_shares": {"O": 0.94, "Si": 0.05, "Hf": 0.0, "Ta": 0.0, "Na": 0.01}, "lowest_empty_state_shares": {"O": 0.4, "Si": 0.0, "Hf": 0.59, "Ta": 0.0, "Na": 0.0}, "threshold_shift_V": -0.585, "largest_force_left_eV_per_angstrom": 0.09, "dopants": {"Na": {"effective_coordination_number": 3.84, "oxygen_bond_angstrom": 2.357, "share_of_its_oxygens_on_Si": 0.62, "share_of_its_oxygens_on_Hf": 0.29}, "Ta": {"effective_coordination_number": 4.51, "oxygen_bond_angstrom": 1.907, "share_of_its_oxygens_on_Si": 0.3, "share_of_its_oxygens_on_Hf": 0.5}}, "Si_O_Si_bridges": 45, "oxygens_on_one_Si": 6, "O_O_bonds": 0}, "structure_from_the_learned_potentials": {"cell_angstrom": [10.5, 10.5, 29.0], "elements": "O O O O O Si Si O Si Si Si Si O O O O O O Si O O O Si O Si Si O Si Si O O O O O O Si O O O O Si O O O O Si Si Si O O O Si Si Si O O O O O O O Si O O O Si O O Si Si O O Hf O O O Hf Hf O O O O Hf O O Hf O O Hf O Hf O O O Hf O O O O O Hf Hf O O O O O O O Hf O O O O O O O Hf Hf Hf Hf O O O O O Hf O O Hf Hf O O Hf Hf O O Hf Hf O Hf Hf O O O O O Ta O O Na O Na Na Na Ta O Na Na O", "tags": "0001110111010010110000111011001110100011000101001010110000100111100011111221121121211121112222111222211222222112111211222111222222121121121112211111111111111111", "positions_angstrom": [[0.65, 7.372, 8.862], [7.923, 1.244, 9.091], [8.606, 9.774, 6.078], [4.952, 2.907, 12.555], [4.176, 8.733, 9.629], [8.099, 6.652, 10.172], [7.054, 9.508, 6.521], [8.599, 6.516, 13.536], [8.023, 2.814, 9.492], [7.151, 6.437, 12.909], [3.577, 5.791, 7.453], [5.004, 8.558, 13.329], [9.646, 9.429, 8.386], [1.666, 3.479, 5.526], [9.111, 7.901, 10.398], [0.365, 2.667, 7.624], [2.371, 2.597, 13.175], [3.13, 3.877, 10.952], [6.63, 6.561, 7.256], [2.725, 1.775, 7.148], [2.504, 6.864, 6.854], [7.392, 6.573, 8.701], [0.755, 2.398, 12.779], [0.849, 1.341, 11.542], [6.54, 3.378, 12.292], [6.426, 0.661, 8.828], [5.491, 0.573, 10.115], [10.082, 4.189, 10.793], [10.016, 9.482, 6.818], [9.395, 3.806, 5.754], [9.416, 2.845, 10.273], [8.98, 5.368, 10.638], [5.331, 9.491, 12.022], [0.58, 0.2, 6.635], [7.531, 2.515, 13.221], [1.262, 1.297, 7.638], [8.175, 3.65, 8.066], [7.003, 2.709, 5.827], [6.9, 3.285, 10.645], [2.109, 6.255, 11.331], [0.353, 3.848, 6.478], [1.536, 0.612, 9.066], [5.041, 6.431, 7.545], [3.096, 0.105, 11.201], [3.737, 4.37, 6.707], [2.755, 6.464, 12.835], [5.783, 1.675, 6.136], [3.136, 2.977, 6.142], [0.222, 3.884, 12.249], [4.432, 2.27, 5.409], [10.231, 1.874, 13.857], [7.929, 3.869, 6.48], [2.233, 5.037, 10.263], [1.586, 0.244, 10.633], [6.676, 9.743, 8.094], [6.801, 7.912, 6.351], [5.627, 1.62, 7.771], [6.175, 0.134, 5.695], [6.256, 7.548, 13.708], [0.434, 5.36, 7.094], [0.163, 8.031, 6.401], [10.325, 8.572, 9.564], [0.699, 9.345, 10.693], [6.539, 4.916, 12.83], [4.576, 9.503, 14.494], [0.928, 6.899, 7.307], [2.892, 5.455, 8.885], [7.207, 5.324, 6.369], [4.508, 9.854, 10.644], [3.478, 3.614, 12.525], [6.953, 6.848, 11.285], [3.934, 7.51, 12.642], [8.505, 10.37, 19.448], [1.514, 0.048, 21.578], [10.259, 8.153, 23.588], [3.192, 7.143, 16.203], [10.214, 7.732, 18.166], [3.262, 1.464, 22.061], [3.322, 9.175, 19.651], [10.269, 6.447, 19.898], [6.763, 0.094, 23.533], [8.252, 0.106, 15.017], [10.26, 6.713, 22.064], [4.927, 1.067, 17.867], [1.602, 7.035, 13.785], [10.411, 2.314, 18.001], [5.01, 7.827, 21.774], [4.863, 3.583, 17.896], [1.513, 10.218, 19.433], [3.279, 1.183, 19.945], [5.011, 9.301, 23.163], [8.522, 5.299, 21.578], [3.261, 0.095, 23.534], [8.508, 7.825, 21.776], [3.241, 2.432, 18.371], [1.362, 6.274, 17.852], [8.475, 1.359, 18.094], [6.757, 8.153, 23.591], [5.011, 2.579, 21.771], [6.762, 5.344, 23.533], [5.011, 4.05, 23.162], [1.497, 5.013, 19.397], [8.401, 8.913, 17.848], [10.264, 5.344, 23.538], [3.261, 5.346, 23.536], [3.262, 8.155, 23.589], [8.522, 0.047, 21.578], [1.513, 5.298, 21.579], [10.263, 0.093, 23.536], [8.525, 5.162, 19.513], [10.326, 1.197, 19.878], [8.511, 2.576, 21.776], [3.223, 6.407, 19.796], [10.202, 9.196, 19.635], [10.301, 7.448, 16.093], [1.51, 7.826, 21.778], [6.778, 9.156, 19.818], [3.382, 7.684, 18.126], [3.26, 6.715, 22.063], [6.759, 6.714, 22.064], [1.511, 9.3, 23.164], [1.526, 8.76, 17.973], [1.622, 3.559, 17.929], [10.067, 3.918, 19.244], [5.016, 0.052, 21.578], [10.263, 2.903, 23.585], [8.512, 9.299, 23.163], [6.759, 2.905, 23.587], [1.514, 2.576, 21.774], [1.514, 4.049, 23.163], [6.775, 7.709, 18.411], [3.263, 2.904, 23.588], [6.781, 6.414, 19.999], [5.016, 4.996, 19.411], [6.76, 1.466, 22.062], [3.25, 3.899, 19.798], [5.15, 8.882, 17.854], [8.514, 4.05, 23.163], [5.029, 10.27, 19.471], [5.153, 6.399, 18.033], [6.572, 2.324, 17.99], [10.262, 1.463, 22.062], [5.012, 5.3, 21.577], [6.659, 1.206, 19.878], [0.79, 4.549, 9.813], [6.953, 3.944, 19.206], [9.577, 2.754, 16.227], [1.457, 6.554, 15.729], [6.949, 2.34, 16.022], [1.58, 1.065, 17.893], [5.818, 10.338, 16.03], [1.127, 4.848, 15.435], [4.009, 0.795, 13.323], [4.87, 6.846, 10.247], [8.486, 8.392, 15.1], [8.467, 1.867, 14.873], [3.405, 5.036, 13.282], [10.319, 7.489, 12.487], [9.319, 5.087, 15.352], [8.419, 6.36, 17.924]]}, "structure_after_r2SCAN": {"cell_angstrom": [10.5, 10.5, 29.0], "elements": "O O O O O Si Si O Si Si Si Si O O O O O O Si O O O Si O Si Si O Si Si O O O O O O Si O O O O Si O O O O Si Si Si O O O Si Si Si O O O O O O O Si O O O Si O O Si Si O O Hf O O O Hf Hf O O O O Hf O O Hf O O Hf O Hf O O O Hf O O O O O Hf Hf O O O O O O O Hf O O O O O O O Hf Hf Hf Hf O O O O O Hf O O Hf Hf O O Hf Hf O O Hf Hf O Hf Hf O O O O O Ta O O Na O Na Na Na Ta O Na Na O", "tags": "0001110111010010110000111011001110100011000101001010110000100111100011111221121121211121112222111222211222222112111211222111222222121121121112211111111111111111", "positions_angstrom": [[0.65, 7.372, 8.862], [7.923, 1.244, 9.091], [8.606, 9.774, 6.078], [4.911, 2.804, 12.5], [4.153, 8.751, 9.568], [8.094, 6.631, 10.167], [7.054, 9.508, 6.521], [8.554, 6.381, 13.453], [8.004, 2.812, 9.483], [7.094, 6.337, 12.859], [3.577, 5.791, 7.453], [4.952, 8.442, 13.253], [9.646, 9.429, 8.386], [1.666, 3.479, 5.526], [9.092, 7.892, 10.397], [0.365, 2.667, 7.624], [2.345, 2.513, 13.157], [3.09, 3.78, 10.904], [6.63, 6.561, 7.256], [2.725, 1.775, 7.148], [2.504, 6.864, 6.854], [7.392, 6.573, 8.701], [0.723, 2.359, 12.763], [0.826, 1.323, 11.506], [6.481, 3.304, 12.234], [6.426, 0.661, 8.828], [5.498, 0.556, 10.119], [10.078, 4.159, 10.774], [10.016, 9.482, 6.818], [9.395, 3.806, 5.754], [9.378, 2.825, 10.288], [8.997, 5.357, 10.606], [5.313, 9.406, 11.979], [0.58, 0.2, 6.635], [7.487, 2.422, 13.127], [1.262, 1.297, 7.638], [8.175, 3.65, 8.066], [7.003, 2.709, 5.827], [6.847, 3.275, 10.594], [2.062, 6.165, 11.293], [0.353, 3.848, 6.478], [1.536, 0.612, 9.066], [5.041, 6.431, 7.545], [3.091, 0.079, 11.195], [3.737, 4.37, 6.707], [2.733, 6.367, 12.779], [5.783, 1.675, 6.136], [3.136, 2.977, 6.142], [0.224, 3.852, 12.226], [4.432, 2.27, 5.409], [10.177, 1.786, 13.793], [7.929, 3.869, 6.48], [2.212, 4.959, 10.225], [1.581, 0.224, 10.625], [6.676, 9.743, 8.094], [6.801, 7.912, 6.351], [5.627, 1.62, 7.771], [6.175, 0.134, 5.695], [6.218, 7.46, 13.67], [0.434, 5.36, 7.094], [0.163, 8.031, 6.401], [10.312, 8.561, 9.566], [0.7, 9.325, 10.685], [6.455, 4.832, 12.791], [4.428, 9.33, 14.424], [0.928, 6.899, 7.307], [2.892, 5.455, 8.885], [7.207, 5.324, 6.369], [4.496, 9.84, 10.614], [3.443, 3.516, 12.477], [6.914, 6.777, 11.248], [3.932, 7.383, 12.518], [8.38, 9.883, 19.257], [1.386, -0.464, 21.39], [10.13, 7.641, 23.4], [3.111, 6.658, 16.051], [10.089, 7.247, 17.994], [3.133, 0.953, 21.874], [3.216, 8.686, 19.475], [10.146, 5.954, 19.718], [6.634, -0.417, 23.345], [8.243, -0.154, 14.758], [10.131, 6.201, 21.877], [4.817, 0.592, 17.689], [1.585, 6.931, 13.732], [10.277, 1.849, 17.86], [4.882, 7.316, 21.586], [4.735, 3.106, 17.721], [1.397, 9.723, 19.244], [3.151, 0.684, 19.752], [4.882, 8.789, 22.975], [8.393, 4.787, 21.391], [3.132, -0.417, 23.346], [8.379, 7.313, 21.589], [3.112, 1.948, 18.19], [1.17, 5.757, 17.639], [8.349, 0.858, 17.891], [6.628, 7.642, 23.403], [4.882, 2.067, 21.583], [6.634, 4.832, 23.346], [4.883, 3.538, 22.974], [1.37, 4.524, 19.21], [8.267, 8.45, 17.638], [10.135, 4.832, 23.35], [3.133, 4.834, 23.348], [3.133, 7.643, 23.401], [8.394, -0.464, 21.391], [1.385, 4.786, 21.391], [10.135, -0.419, 23.348], [8.408, 4.679, 19.334], [10.186, 0.7, 19.693], [8.383, 2.064, 21.588], [3.088, 5.902, 19.587], [10.074, 8.707, 19.437], [10.191, 7.057, 15.926], [1.382, 7.314, 21.59], [6.663, 8.658, 19.639], [3.313, 7.218, 17.954], [3.131, 6.204, 21.875], [6.63, 6.203, 21.877], [1.383, 8.788, 22.976], [1.428, 8.25, 17.806], [1.492, 3.08, 17.741], [9.95, 3.422, 19.11], [4.887, -0.46, 21.39], [10.134, 2.392, 23.398], [8.383, 8.787, 22.976], [6.631, 2.393, 23.399], [1.385, 2.064, 21.586], [1.385, 3.538, 22.975], [6.664, 7.226, 18.228], [3.135, 2.392, 23.4], [6.67, 5.921, 19.809], [4.892, 4.505, 19.227], [6.632, 0.954, 21.875], [3.121, 3.4, 19.616], [5.049, 8.409, 17.67], [8.386, 3.538, 22.975], [4.912, 9.788, 19.287], [5.051, 5.912, 17.862], [6.448, 1.857, 17.822], [10.134, 0.951, 21.874], [4.884, 4.789, 21.389], [6.544, 0.714, 19.687], [0.774, 4.47, 9.76], [6.839, 3.465, 19.014], [9.388, 2.476, 16.162], [1.344, 6.153, 15.589], [6.788, 1.905, 15.849], [1.438, 0.578, 17.719], [5.854, 9.946, 15.894], [0.976, 4.51, 15.064], [3.913, 0.696, 13.372], [4.808, 6.864, 10.238], [8.461, 8.162, 15.049], [8.372, 1.619, 14.735], [3.387, 4.942, 13.226], [10.29, 7.433, 12.493], [9.169, 4.824, 15.19], [8.315, 5.88, 17.74]]}, "run_times": ["melt and quench of 2 cells with the learned potential PET-MAD, 64 runs (160 atoms): 1,994 to 6,026 s each on 4 vCPUs (AMD EPYC, Intel Xeon).", "r²SCAN relaxation, 127 runs (160 atoms): 106 to 1,113 s each on 16 vCPUs (AMD EPYC, Intel Xeon).", "HSE06 single point, 4 runs (160 atoms): 590 to 739 s each on 16 vCPUs (AMD EPYC, Intel Xeon)."]}